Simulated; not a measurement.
{"formula": "MgAuBi", "space_group": "F-43m", "property": "relaxed structure and formation energy", "method": {"name": "r²SCAN+rVV10", "program": "dft"}, "notes": ["A learned potential took the relaxation's first steps, and DFT finished it. No distortion of lower symmetry was looked for, except any that an order of spins or orbitals brings, so the crystal may be unstable against one.", "The values with spin–orbit coupling rest on a further run, with no atom moved. All the others leave it out.", "The hull is built from a list of measured and predicted phases of these elements, in the same method. Most of those were relaxed by a learned potential and then loosely by DFT, which in a few left the potential's cell as it was.", "In our tests the cohesive energies of 22 transition metals missed by 0.4 eV per atom on average, and a compound carries its elements' errors in proportion.", "Without spin–orbit coupling, which lowers free atoms of Tl, Pb, Bi and Po, the cohesive energy is too high.", "The states at the Fermi level are averaged over about 0.1 eV.", "The formation energy is relative to hcp Mg, fcc Au and rhombohedral Bi.", "Our list of phases has no other structure of this formula, so none was compared."], "structure": {"cell": {"a": 6.615}, "sites": [["Mg", "4a", 0, 0, 0], ["Au", "4c", 0.25, 0.25, 0.25], ["Bi", "4b", 0.5, 0.5, 0.5]], "relaxed_in": "r²SCAN+rVV10", "before_relaxation": {"source": "a calculated one from the Alexandria database", "space_group": "F-43m", "cell": {"a": 6.719}, "sites": [["Mg", "4a", 0, 0, 0], ["Au", "4c", 0.25, 0.25, 0.25], ["Bi", "4b", 0.5, 0.5, 0.5]]}}, "values": {"formation_energy_eV_per_atom": -0.328, "energy_above_hull_meV_per_atom": 62, "cohesive_energy_eV_per_atom": 3.05, "band_gap_eV": 0.0, "states_at_fermi_level_per_eV_per_atom": 0.19, "unenhanced_sommerfeld_coefficient_mJ_per_K2_per_mol_of_atoms": 0.45, "density_g_per_cm3": 9.87, "volume_Å3_per_atom": 24.12, "magnetic_order": "none", "formation_energy_with_spin_orbit_eV_per_atom": -0.323, "band_gap_with_spin_orbit_eV": 0.0, "states_at_fermi_level_with_spin_orbit_per_eV_per_atom": 0.15, "dimensions_of_bonding": 3, "is_polar": false, "nearest_neighbours_Å": {"Au–Bi": 2.86, "Mg–Au": 2.86}, "neighbours": {"Mg": "4 Au at 2.86 Å and 6 Bi at 3.31 Å", "Au": "4 Bi at 2.86 Å and 4 Mg at 2.86 Å", "Bi": "4 Au at 2.86 Å and 6 Mg at 3.31 Å"}, "lowest_mixture_of_other_formulas": [{"formula": "MgAu", "space_group": "Pm-3m", "share_of_atoms": 0.667, "formation_energy_eV_per_atom": -0.585, "structure_is_from": "the Materials Project"}, {"formula": "Bi", "share_of_atoms": 0.333}], "energy_above_that_mixture_meV_per_atom": 62}, "notes_on_the_results": {"notes": ["The relaxed crystal is itself among the listed phases, one built by analogy with a form of MgCuBi.", "No lower state came from starting with parallel spins.", "Its electrons could fill whole bands, but these overlap the next by at least 1.27 eV."], "on_the_method": {"known_error": "On compounds with a large volume per atom in our tests, it missed measured formation enthalpies by 0.06 eV per atom and volumes by 1.7% on average. Its competing phases and elements may have used any of our builds. Put on one zero, their energies agreed within 0.13 meV per atom in nine of ten, but about one magnetic run in fifty ended in another state."}}, "run_times": {"relaxation_and_ground_state": ["The learned potential PET-MAD, first guess at the structure, which DFT may not use (3 atoms): 9 s on 4 vCPUs (Intel Xeon).", "r²SCAN+rVV10 single point, 4 runs (3 atoms): from 7 s (432 k-points, spin-polarised, light settings) to 11 s (5×5×5 k-mesh, spin-polarised) on 4 vCPUs (Intel Xeon), summing to 34 s.", "r²SCAN+rVV10 relaxation, 2 runs (3 atoms, 4 steps): 16 s (8×8×8 k-mesh) and 18 s (14×14×14 k-mesh) on 4 vCPUs (Intel Xeon).", "r²SCAN+rVV10 single point with band energies (3 atoms, 9×9×9 k-mesh, bands at 108 k-points): 16 s on 4 vCPUs (Intel Xeon).", "r²SCAN+rVV10 single point with density of states (3 atoms, 12×12×12 k-mesh): 18 s on 4 vCPUs (Intel Xeon).", "r²SCAN+rVV10+SOC single point with density of states (3 atoms, 12×12×12 k-mesh): 15 s on 16 vCPUs (Intel Xeon).", "Together these used 11 vCPU-minutes."]}}